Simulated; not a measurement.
{"formula": "ZrMnNiSi2", "space_group": "I-4m2", "property": "magnetic ordering temperature, exchange couplings and magnons", "method": {"name": "r²SCAN linear response, with a classical Monte Carlo", "program": "The DFT code and UppASD 6.0.2"}, "notes": ["The spins are turned slightly, with all the electrons free to relax, and the energy is mapped on E = −Σ J e·e over pairs of unit vectors, so a positive J favours parallel spins.", "The model leaves out anisotropy, which can hold a collinear order against a small gain.", "The Curie–Weiss temperature is much rougher than an ordering temperature, and can have the wrong sign where couplings compete.", "A coupling's neighbours are the number of such pairs that an atom of its first site has, on average.", "The remaining notes are on the crystal's structure and ground state.", "r²SCAN can give a metal moments that are too large, or that the real one lacks, and can choose the wrong order."], "caution": "Some of these results are doubtful; see the notes after them.", "structure": {"cell": {"a": 3.743, "c": 10.174}, "sites": [["Zr", "2a", 0, 0, 0], ["Mn", "2c", 0, 0.5, 0.25], ["Ni", "2d", 0, 0.5, 0.75], ["Si", "4e", 0, 0, 0.3865]], "relaxed_in": "r²SCAN", "starting_structure": "a calculated one from the Open Quantum Materials Database"}, "values": {"neel_temperature_K": null, "mean_field_temperature_K": null, "curie_weiss_temperature_K": -20, "model_keeps_the_order": false, "magnon_bandwidth_meV": null, "mean_spins_with_what_they_induce_μB": {"Mn": 3.07}, "chief_couplings": [{"pair": "Mn–Mn", "distance_Å": 3.74, "neighbours": 2, "spins": "parallel", "J_meV": 16.3}, {"pair": "Mn–Mn", "distance_Å": 3.74, "neighbours": 2, "spins": "opposed", "J_meV": 2.7}, {"pair": "Mn–Mn", "distance_Å": 5.29, "neighbours": 4, "spins": "opposed", "J_meV": -16.1}, {"pair": "Mn–Mn", "distance_Å": 5.73, "neighbours": 4, "spins": "parallel", "J_meV": 4.3}, {"pair": "Mn–Mn", "distance_Å": 5.73, "neighbours": 4, "spins": "opposed", "J_meV": 0.3}, {"pair": "Mn–Mn", "distance_Å": 7.49, "neighbours": 2, "spins": "parallel", "J_meV": -1.8}, {"pair": "Mn–Mn", "distance_Å": 7.49, "neighbours": 2, "spins": "parallel", "J_meV": -1.3}, {"pair": "Mn–Mn", "distance_Å": 7.8, "neighbours": 4, "spins": "opposed", "J_meV": -1.3}, {"pair": "Mn–Mn", "distance_Å": 7.8, "neighbours": 8, "spins": "parallel", "J_meV": -0.7}, {"pair": "Mn–Mn", "distance_Å": 7.8, "neighbours": 4, "spins": "opposed", "J_meV": -0.1}, {"pair": "Mn–Mn", "distance_Å": 8.37, "neighbours": 8, "spins": "half opposed", "J_meV": 0.8}, {"pair": "Mn–Mn", "distance_Å": 9.43, "neighbours": 4, "spins": "parallel", "J_meV": 1.4}, {"pair": "Mn–Mn", "distance_Å": 9.43, "neighbours": 4, "spins": "opposed", "J_meV": -0.3}]}, "ground_state": {"method": "r²SCAN", "program": "dft", "energy_above_hull_meV_per_atom": 74, "magnetic_order": "antiferromagnetic"}, "notes_on_the_results": {"notes": ["In this calculation it is a metal.", "All of one atom's couplings add up to: Mn +106 meV. In such a sum each counts as positive where it favours this order. The model fades them out between 12 and 24 Å, and each sum is of the faded ones, though the chief couplings are given whole. Pairs that the crystal's symmetry relates have different couplings in this order, which no Heisenberg model on a rigid lattice would give. One cause may be that the order strains the cell, so that the pairs' lengths differ from those listed by up to 0.05 Å. The couplings are therefore averaged for all but the magnons, and then add up to: Mn +58.0 meV. In the model, parallel spins lie 32 meV per spin above this order, with the structure held.", "Cooled in UppASD, the model ends in a spiral or canted state, 2.0 meV per spin below this order. That gain is 6.5% of the cooled state's energy. In that state the Mn–Mn pairs at 5.73 Å that are opposed in this order have a mean cosine of +0.09, and the Mn–Mn pairs at 5.73 Å that are parallel in this order have a mean cosine of +0.12.", "In a classical Monte Carlo (UppASD) the cooled state orders at 130 K, against 239 K in mean field. Since that state isn't the collinear order that was calculated, neither of its temperatures is given as a value. Couplings from small turns may not hold so far from the calculated order, so they suggest only that turning some spins would lower it.", "The response is on a k-mesh of 800 points, with a smearing of 0.1 eV.", "A metal's distant couplings converge slowly. In our test on 142 metals of up to 16 atoms, by the force theorem, a k-mesh 1.5 times as fine, with the couplings faded out by 36 Å, changed the mean-field temperature by a median 1%. It changed those stiffnesses and magnon speeds that we would give as values by a median 3%, and one in ten by over 14%, and it reversed the order's stability against small turns in 9 of the metals.", "The remaining notes are on the crystal's structure and ground state.", "In its magnetic order, a distortion strains the crystal by up to 0.8% and shifts atoms by up to 0.03 Å, which is averaged out in the structure that is given."]}, "run_times": {"this_property": ["r²SCAN single point (10 atoms, 120 k-points, spin-polarised, light settings): 17 s on 4 vCPUs (Intel Xeon).", "r²SCAN single point with exchange couplings (10 atoms, 800 k-points, spin-polarised): 18 min on 16 vCPUs (Intel Xeon).", "UppASD, classical Heisenberg Monte Carlo temperature scan with the model's ground state and spin waves (2 spins and 808 couplings per cell, supercells of some thousands of spins): 16 min on 2 vCPUs (AMD EPYC).", "Together these used 5.4 vCPU-hours."]}}